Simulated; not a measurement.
{"property": "core-level binding energies and their shifts (XPS)", "molecule": "SnCl4", "molecule_name": "tin tetrachloride", "structure_from": "One conformer of a single free molecule, which r²SCAN+rVV10 in our DFT code relaxed from the learned potential OrbMol's. Some such vapours are largely dimers, and some of these compounds may never have been made.", "series": ["Core levels of compounds of Sn, as free molecules, changing the ligands", "Core levels of the compounds MCl4, as free molecules, changing the central atom M"], "definition": "A binding energy is the energy that takes one electron out of that atom's core shell, with the other electrons relaxed and the nuclei held, as in the main line of an X-ray photoelectron spectrum (XPS). It counts from the vacuum level. A shift is this line less the other, so that a positive one is a higher binding energy. Its initial-state part is the change in the depth of the shell's Kohn–Sham level without a hole, and its final-state part is the rest, which is negative where the hole is better screened. Satellites, multiplets and vibrations are left out.", "method": "Plane-wave PAW DFT in VASP 6.6.1, in r²SCAN, HSE06, RPBE and PBEsol, all on that one structure, with a cutoff of 450 eV, real-space projectors, Gaussian smearing of 0.05 eV and a cube 14 Å wide, with the Coulomb kernel cut off. The PAW files are Sn_d and Cl_GW. Each energy is the difference of two self-consistent total energies, with and without the hole (ΔSCF). The hole is spherical and has no spin, and the rest of the core is frozen. The runs have no spin. The electron leaves the molecule. With a hole the bands' fillings are held, with few or no empty bands, so VASP's warnings of too few bands and of their order are expected. The energy is minimised until a step gains under 3 meV, or for at most 40 steps (twice, if those still gain over 30), in PBEsol from the ground state's orbitals, and then in each other functional from the last one's. That aims at the state which grows out of the ground state, though where the hole pulls an empty level down, electrons can drift into it. Charges are Bader's, from critic2, and count the hole's own. They're only a rough guide to a shift, since a hole makes its atom's basin swell, and the border between two atoms of one element moves easily.", "scale": "The calculation gives only differences, so each functional is made to match one measured line of each element, which no shift depends on: Sn 3d5/2 at 484.9 eV from the Fermi level in white tin (as given by the X-Ray Data Booklet), with HSE06 made to match r²SCAN on SnMe4 gas instead; Cl 2p3/2 at 207.39 eV in HCl gas (as given by Beach, 1985). ", "known_errors": "Our lab check was on free molecules. r²SCAN missed 90 measured shifts between two gases or two atoms of one by 0.14 eV on average, or 7% of their mean size (HSE06 by 0.16 eV, RPBE by 0.21 eV and PBEsol by 0.17 eV), and by 0.8 at most, and had the right sign in 86 of the 86 of 0.2 eV or more. That met our own marks. The scale of Sn is set in a metallic crystal, and carries over to other materials less well. On such scales r²SCAN's binding energies of gases were off from measurements by -0.1 to +0.1 eV for Sn, -1.2 to -0.3 eV for Ti, -1.1 to -0.3 eV for Cr, +0.3 to +0.4 eV for Fe and +0.2 to +0.9 eV for Co (at most 0.3%), and no other element was tested. A distance between such a line and another element's has that error too, and shifts between like compounds should be surer. On the molecules by which we chose the PAW files, r²SCAN's shifts differed on average from those of all-electron PySCF, whose whole core relaxes, by 0.03 eV for Sn (1%; 5 molecules; 0.17 eV in the final-state part alone) and 0.09 eV for Cl (3%; 7 molecules; 0.03 eV in the final-state part alone). A line also depends on its structure: bonds 0.02 Å shorter moved one molecule's Hf 4f by 0.22 eV.", "second_code": "PySCF repeated the shifts on the same structures, also with a spherical hole that has no spin, but always in the line's own shell, and with the whole core relaxed. Its r²SCAN has all electrons, scalar relativity (X2C), and Dyall's triple-zeta basis, with its core functions on the hole's atom. That missed 84 of our check's measured shifts by 0.14 eV on average, or 7%, where VASP's r²SCAN missed them by 0.13.", "lines": [{"line": "Sn 3d5/2", "atom": "Sn1", "which_is": "Sn bonded to 4 Cl", "atoms_like_it_with_itself": 1, "bond_lengths_ang": {"Cl": [2.3, 2.3, 2.3, 2.3]}, "binding_energy_eV": {"r²SCAN": 495.0, "HSE06": 495.06, "RPBE": 494.67, "PBEsol": 494.72}, "shifts": [{"from": "free SnMe4's Sn bonded to 4 C", "eV": {"r²SCAN": 3.72, "HSE06": 3.78, "RPBE": 3.55, "PBEsol": 3.54}, "initial-state_part_in_r²SCAN_eV": 3.6, "final-state_part_in_r²SCAN_eV": 0.12}], "that_shift_in_PySCF": {"eV": {"r²SCAN": 3.7}}, "in_r²SCAN": {"bader_charge_without_and_with_the_hole_e": [2.03, 2.21]}}, {"line": "Cl 2p3/2", "atom": "Cl2", "which_is": "Cl bonded to Sn", "atoms_like_it_with_itself": 4, "bond_lengths_ang": {"Sn": [2.3]}, "binding_energy_eV": {"r²SCAN": 206.28, "HSE06": 206.28, "RPBE": 206.16, "PBEsol": 206.26}, "shifts": [{"from": "free HCl's Cl bonded to H", "eV": {"r²SCAN": -1.11, "HSE06": -1.11, "RPBE": -1.23, "PBEsol": -1.13}, "initial-state_part_in_r²SCAN_eV": 0.4, "final-state_part_in_r²SCAN_eV": -1.51}], "that_shift_in_PySCF": {"eV": {"r²SCAN": -1.07}}, "in_r²SCAN": {"bader_charge_without_and_with_the_hole_e": [-0.51, 0.15]}}], "agreement_of_the_functionals": {"shifts_whose_sign_they_agree_on": 2, "shifts_whose_sign_they_disagree_on": 0, "their_mean_span": "0.18 eV, or 8% of the shifts' mean size"}, "structure": {"about": "In Å. The atoms with lines are numbered.", "atoms": ["Sn1 0.00 0.00 0.00", "Cl2 -0.66 2.16 0.41", "Cl -1.52 -1.01 -1.39", "Cl 2.06 0.01 -1.00", "Cl 0.12 -1.15 1.98"]}, "run_times": ["a molecule's ground state and core hole in PySCF, in r²SCAN, 2 runs (5 atoms): 47 to 71 s each on 16 vCPUs (AMD EPYC, Intel Xeon)."]}